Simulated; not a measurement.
{"formula": "PbTiO3", "space_group": "Pm-3m", "property": "point defect", "of": {"defect": "O vacancy"}, "method": {"name": "r²SCAN supercell at one k-point, searched from several starting structures in PBEsol, corrected for its size, and set against HSE06's band edges", "program": "VASP 6.6.1, with our DFT code for the band edges and the permittivity, and pydefect 0.10.1 for the correction", "known_error": "Seven anion vacancies' levels were 0.6 eV from measured ones on average; formation energies were 0.5 eV off for Schottky and Frenkel pairs, nearly all in halides, and a like calculation of neutral oxygen vacancies was 0.8 eV off."}, "notes": ["The band edges are HSE06's, by our DFT code, 2.7 eV apart. Aligned by the mean electrostatic potential, HSE06's valence-band top lies 0.40 eV below r²SCAN's, and its conduction-band bottom 0.42 eV above r²SCAN's, whose gap is 1.92 eV with the supercell's settings. These values leave out spin–orbit coupling, which narrows the ground state's gap by 0.04 eV. Unless it is said below, a deep level stays put while those edges move, so its depth changes by that edge's shift.", "The remaining notes are on the crystal's structure and ground state.", "A real form can lie above another if it is made at high pressure or temperature. DFT can also misrank two forms, as r²SCAN puts rutile above anatase, and hcp Co above bcc.", "The gap in r²SCAN is typically 20 to 30% too narrow, by our tests."], "caution": "Some of these results are doubtful; see the notes after them.", "values": {"stable_charges": null, "transition_levels": null, "formation_energy_with_fermi_level_at_valence_band_top_eV": null, "formation_energy_with_fermi_level_in_mid_gap_eV": null}, "structure": {"cell": {"a": 3.935}, "sites": [["Pb", "1a", 0, 0, 0], ["Ti", "1b", 0.5, 0.5, 0.5], ["O", "3c", 0, 0.5, 0.5]], "relaxed_in": "r²SCAN", "starting_structure": "a measured one from the Crystallography Open Database"}, "ground_state": {"method": "r²SCAN", "program": "our DFT code", "energy_above_hull_meV_per_atom": 30, "magnetic_order": "none"}, "notes_on_the_results": {"notes": ["By its imaginary polar vibration the perfect crystal would distort at 0 K, and these numbers are for the undistorted form.", "Charges from +2 to 0 were calculated, in a supercell of 60 atoms whose images lie 9.6 Å apart. There, at one mean-value k-point, away from Γ, VASP relaxed seven defect structures with PBEsol, and then, with r²SCAN, the best at each charge that the defect held. A relaxation stops, often at its first step in the second functional, once it is predicted to gain under 4 meV more in the first or 8 meV in the second, and that gain is counted. One that runs out of steps may have up to 50 meV left. The size correction (after Kumagai and Oba) uses a static permittivity taken as over 200. In our DFT code's perturbation theory with r²SCAN a polar vibration is imaginary, at 172i cm⁻¹, so the crystal has no static permittivity of its own, and that vibration is taken as real and very soft.", "In our DFT code's perturbation theory with r²SCAN a polar vibration at Γ is imaginary, at 172i cm⁻¹, so the crystal would distort, unless zero-point motion or heat holds it. The numbers below are for its undistorted form, and may include some of that distortion's gain. Any correction for the cell's size uses a stand-in for its permittivity. So they are printed only as calculated, and, whatever is said below, none counts as a value.", "The defect's levels aren't settled, since the perfect crystal itself gains by the distortion that the defect sets off.", "What follows is what came out all the same, and none of it is settled. Started from the distortion around one of the defect's states, the perfect supercell falls by 0.55 eV in PBEsol, and each state's energy may hold a gain of that kind. As the Fermi level rises through the gap, the defect's charge goes from +2 to 0. (+2/0) lies 2.51 eV above the valence-band top and 0.23 eV below the conduction-band bottom. It takes more than one electron at once (negative U), and there the charge +1 lies 0.22 eV higher by a hydrogen-like estimate.", "At a charge of +2, its 2 nearest Ti (at first 1.97 Å away) move about 0.2 Å outwards. At a charge of 0, its 2 nearest Ti (at first 1.97 Å away) move about 0.15 Å outwards.", "Formation energy, not settled: 0.03 eV with the Fermi level in mid-gap (−2.71 eV at the valence-band top and 2.30 eV at the conduction-band bottom), under the conditions of growth that favour the defect most, with a chemical potential, counted from the element at 0 K, of −2.50 eV for O, in equilibrium with elemental Pb and solid PbO from the Materials Project. Under the conditions that favour it least, it costs 1.40 eV more. Where the energy is below zero, the defect would form until it had moved the Fermi level. These energies put the crystal 3 meV per atom above its competing phases of other formulas, which is within the functional's error, so it is taken as level with them, which narrows the chemical potentials' range or fixes them.", "No run was made at a negative charge, since the search stops where PBEsol shows no level of the defect's own for more electrons, so such a state isn't ruled out.", "The remaining notes are on the crystal's structure and ground state.", "The crystal lies 30 meV per atom above another structure of this formula, a measured one (COD 2107521) in space group P4mm."]}, "run_times": {"this_property": ["Our DFT code, r²SCAN single point (5 atoms, 128 k-points): 3 s on 4 vCPUs (Intel Xeon 6975P-C).", "Our DFT code, HSE06 single point (5 atoms, 128 k-points): 5 s on 16 vCPUs (Intel Xeon).", "Our DFT code, r²SCAN single point with band energies (5 atoms, 500 k-points, bands at 4 k-points): 2 s on 4 vCPUs (Intel Xeon 6975P-C).", "Our DFT code, r²SCAN DFPT Γ-point phonons, permittivity and Born charges with their ground state (5 atoms, 256 k-points, further k-points of its own for the field's response): 10 s on 4 vCPUs (AMD EPYC).", "pydefect, finite-size charge corrections, 6 runs: 1 to 2 s each on 4 vCPUs (AMD EPYC), summing to 9 s.", "Its runs, timed or not, include those on the perfect crystal, and any on an element, but not those behind its hull of competing phases."]}}